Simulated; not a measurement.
{"material": "amorphous SiO₂/largely crystalline HfO₂ with an oxide layer of 75% Ge and 25% Gd", "family": "dipole layers between amorphous silica and largely crystalline hafnia", "design": {"dopant": "Gd", "codopant": "Ge", "share": 75}, "added_cations_1e14_per_cm2": {"Gd": 1.81, "Ge": 5.44}, "method": "Learned potentials made this structure. NEP89 quenched the two films, and PET-MAD relaxed them, and then, with every mass set to 25 u, melted the middle of the stack at 5000 K, held it at 3200 K for 4.5 ps, cooled it to 1400 K in 9 ps and then to 100 K, and relaxed it. r²SCAN in VASP at 420 eV (PAW, Γ point, dipole correction) then relaxed it for up to 12 steps, towards 0.12 eV/Å. Atoms tagged 0 stayed where the potentials put them, and those tagged 2 moved as one body. A threshold shift is the vacuum step of a blank, which is the same stack with a layer of HfO₂, less this stack's. The learned potential is poor for open 4f shells, so it melted Y in place of Gd, and only the DFT relaxation tells the two apart. There Gd is trivalent, with its 4f electrons held in the core, so their levels are left out of the gap. Our DFT code has no PAW file of Eu, Gd or Yb with 4f in the core, so VASP calculated these cells. The undoped ones are our DFT code's.", "check_against_measurements": "This method missed its check: for six elements, differences between mean shifts were 0.32 V off, where 0.25 was allowed and predicting no change gives 0.44. That supports a large change's direction, and not its size. The other quantities are unchecked. Measured with Gd alone, in other stacks: about −0.35 V from a cap of unknown dose, though +0.11 V without the gate's silicon overlayer (Caraveo-Frescas et al., Applied Physics Letters, 2012). No measured shift was compared for Ge.", "limits": "There is no silicon channel, gate metal or fixed charge, and the layer was put at the interface by hand. The potentials have no explicit long-range electrostatics. PET-MAD's energies favour large dipoles more than r²SCAN's do, so it probably exaggerates differences between layers. The slab's free faces can set its gap. The melt's height is fixed by an assumed volume for each oxide, which the added thickness mostly repeats.", "note": "This is one small glass. Its step scatters from glass to glass by 0.6 to 1.2 V, depending on the layer, so only the mean of many is a prediction. A state's shares are of its weight inside VASP's PAW spheres, and another division would give other shares.", "zero_of_the_shifts": "The blank only adds HfO₂ to HfO₂, which should shift nothing, yet its vacuum step lies 0.26 ± 0.05 V from that of the stack with no layer, for an unknown cause. So the zero of these shifts is unsure by about that much, and those from the blank were mostly more negative than the measured ones. This layer's mean shift is negative from the blank and positive from the stack with no layer, so the calculation doesn't show which way it moves a threshold.", "threshold_shift_of_all_cells_V": {"mean": -0.176, "standard_error": 0.08, "cells": 125, "mean_from_the_stack_with_no_layer": 0.092}, "r2SCAN": {"vacuum_step_hafnia_less_silica_eV": -0.371, "slab_gap_eV": 3.056, "highest_filled_state_shares": {"O": 0.94, "Si": 0.0, "Hf": 0.06, "Gd": 0.0, "Ge": 0.0}, "lowest_empty_state_shares": {"O": 0.51, "Si": 0.08, "Hf": 0.01, "Gd": 0.03, "Ge": 0.37}, "threshold_shift_V": -1.453, "largest_force_left_eV_per_angstrom": 0.084, "dopants": {"Gd": {"effective_coordination_number": 4.88, "oxygen_bond_angstrom": 2.286, "share_of_its_oxygens_on_Si": 0.2, "share_of_its_oxygens_on_Hf": 0.9}, "Ge": {"effective_coordination_number": 4.11, "oxygen_bond_angstrom": 1.761, "share_of_its_oxygens_on_Si": 0.52, "share_of_its_oxygens_on_Hf": 0.39}}, "Si_O_Si_bridges": 40, "oxygens_on_one_Si": 16, "O_O_bonds": 0}, "structure_from_the_learned_potentials": {"cell_angstrom": [10.5, 10.5, 29.0], "elements": "O Si O O O O O O Si Si O O O Si O O O Si O O Si O O O Si Si O Si Si Si Si O O O O O O Si Si O Si O Si O O O O O Si Si O O O Si O O O Si O O Si O Si O O Si Si O O O O O Hf O O O Hf O O O O O O O O O Hf O Hf O O O O O O O Hf O O O O O Hf O Hf O O O Hf O Hf Hf Hf O O O Hf O Hf Hf O O O Hf Hf O Hf O Hf O O Hf O O O Hf O Hf Hf Hf O Hf O O O O O O O Gd O O Ge O Ge O O O Gd Ge Ge O Ge Ge O O O", "tags": "11000011000111110101000110110001100010001001010111000100100101010110100021211122221122221212212211122111121222221212111121122122212211111212211111111111111111111111111", "positions_angstrom": [[9.939, 8.155, 9.898], [0.784, 1.148, 9.182], [7.84, 9.416, 5.585], [8.157, 5.403, 7.374], [1.144, 0.239, 5.832], [3.814, 4.537, 5.572], [4.949, 10.017, 10.02], [7.213, 8.736, 10.187], [5.002, 1.686, 6.107], [2.759, 5.348, 6.535], [5.724, 2.92, 5.361], [3.425, 0.646, 11.916], [7.166, 0.803, 9.372], [2.08, 10.331, 11.481], [5.81, 7.242, 11.926], [3.296, 6.297, 11.963], [7.448, 3.324, 8.883], [9.715, 6.61, 10.466], [1.737, 1.59, 7.954], [2.276, 8.76, 11.615], [8.158, 5.497, 5.747], [0.932, 2.723, 5.634], [3.029, 6.828, 5.953], [9.408, 5.265, 9.557], [0.24, 2.002, 11.958], [9.995, 9.21, 8.637], [7.743, 8.723, 12.861], [0.399, 7.967, 15.134], [6.322, 9.556, 6.151], [4.019, 7.942, 6.569], [8.679, 4.283, 8.425], [5.112, 5.69, 9.971], [4.096, 9.71, 16.29], [1.177, 5.092, 6.434], [6.14, 9.698, 7.769], [0.122, 8.522, 5.589], [9.51, 8.843, 14.88], [4.744, 5.787, 8.431], [5.435, 4.437, 5.816], [9.903, 0.354, 8.687], [4.831, 6.002, 11.547], [5.652, 0.36, 5.491], [0.051, 3.935, 6.212], [5.348, 4.631, 12.238], [9.838, 3.474, 7.606], [5.282, 2.356, 10.249], [8.956, 8.503, 7.625], [1.751, 0.102, 9.939], [8.038, 9.253, 14.342], [6.33, 2.15, 8.976], [4.578, 7.365, 8.006], [5.369, 8.294, 5.737], [9.338, 4.465, 5.258], [7.262, 7.864, 11.573], [8.583, 6.984, 5.347], [2.973, 9.179, 6.478], [0.36, 2.239, 10.334], [1.333, 9.26, 6.436], [5.412, 1.902, 7.653], [6.439, 0.529, 12.056], [9.041, 8.372, 6.003], [8.375, 6.714, 11.385], [1.845, 1.586, 6.334], [9.08, 0.184, 17.872], [5.596, 4.886, 7.378], [2.278, 3.103, 14.056], [6.412, 9.849, 9.328], [3.397, 1.702, 5.924], [0.817, 0.496, 12.312], [3.217, 5.222, 8.118], [0.969, 8.95, 7.992], [6.674, 5.241, 5.117], [6.459, 7.789, 23.456], [1.234, 8.832, 16.23], [10.415, 6.05, 23.83], [8.035, 2.249, 16.422], [4.926, 7.892, 19.654], [9.23, 2.209, 19.812], [2.357, 9.546, 23.877], [5.162, 9.538, 23.826], [2.676, 4.291, 22.053], [10.456, 4.302, 21.866], [3.838, 9.595, 20.179], [2.195, 3.732, 19.078], [2.358, 6.04, 23.871], [7.932, 0.792, 22.066], [6.458, 0.789, 23.453], [7.604, 9.542, 23.883], [2.635, 5.644, 18.787], [10.462, 0.793, 21.87], [8.64, 7.675, 18.457], [10.408, 2.553, 23.82], [2.681, 0.791, 22.062], [6.805, 9.02, 15.367], [5.212, 7.783, 21.868], [7.934, 7.796, 22.072], [2.485, 9.564, 17.673], [1.012, 0.887, 17.712], [6.343, 9.458, 20.051], [5.205, 4.288, 21.86], [2.352, 2.545, 23.872], [1.287, 7.661, 13.808], [2.229, 2.577, 17.468], [6.356, 6.428, 19.626], [0.058, 5.286, 17.05], [10.464, 7.807, 21.877], [1.08, 9.311, 19.264], [7.928, 4.297, 22.06], [3.796, 6.04, 22.343], [7.599, 2.542, 23.871], [9.046, 6.046, 22.356], [1.208, 4.294, 23.45], [8.284, 3.116, 18.24], [5.211, 0.785, 21.865], [10.374, 3.25, 17.225], [5.161, 6.034, 23.822], [5.438, 4.314, 19.627], [9.124, 9.56, 20.177], [10.28, 7.848, 19.768], [7.531, 9.47, 18.514], [5.157, 2.541, 23.819], [9.25, 6.133, 20.309], [4.456, 5.183, 17.961], [1.214, 7.796, 23.46], [1.208, 0.795, 23.454], [3.947, 6.026, 20.277], [3.797, 9.542, 22.348], [7.604, 6.039, 23.881], [9.041, 2.546, 22.346], [7.454, 4.324, 19.69], [10.414, 9.554, 23.841], [3.792, 2.542, 22.342], [4.496, 2.577, 20.209], [5.592, 4.346, 15.094], [3.422, 0.918, 18.243], [4.963, 0.697, 19.63], [6.244, 0.49, 18.021], [6.454, 4.29, 23.448], [10.327, 0.571, 19.439], [9.05, 9.546, 22.36], [2.682, 7.794, 22.065], [3.956, 5.126, 15.937], [2.71, 4.631, 14.371], [3.272, 7.769, 18.34], [5.976, 8.24, 17.78], [1.526, 2.3, 15.287], [10.336, 6.524, 15.595], [1.18, 3.022, 12.801], [8.286, 0.397, 14.241], [5.805, 1.949, 16.375], [6.605, 2.505, 13.819], [4.608, 6.984, 15.528], [7.97, 6.028, 19.117], [3.801, 2.514, 13.599], [1.82, 7.204, 12.215], [2.062, 5.026, 16.856], [6.193, 3.065, 18.138], [9.136, 2.125, 12.344], [9.95, 1.302, 16.058], [4.949, 0.858, 11.133], [5.203, 3.589, 13.593], [3.869, 3.004, 16.474], [7.642, 1.427, 12.948], [5.265, 8.435, 16.166], [0.724, 6.426, 18.602], [0.563, 6.339, 11.356], [8.588, 5.126, 17.677]]}, "structure_after_r2SCAN": {"cell_angstrom": [10.5, 10.5, 29.0], "elements": "O Si O O O O O O Si Si O O O Si O O O Si O O Si O O O Si Si O Si Si Si Si O O O O O O Si Si O Si O Si O O O O O Si Si O O O Si O O O Si O O Si O Si O O Si Si O O O O O Hf O O O Hf O O O O O O O O O Hf O Hf O O O O O O O Hf O O O O O Hf O Hf O O O Hf O Hf Hf Hf O O O Hf O Hf Hf O O O Hf Hf O Hf O Hf O O Hf O O O Hf O Hf Hf Hf O Hf O O O O O O O Gd O O Ge O Ge O O O Gd Ge Ge O Ge Ge O O O", "tags": "11000011000111110101000110110001100010001001010111000100100101010110100021211122221122221212212211122111121222221212111121122122212211111212211111111111111111111111111", "positions_angstrom": [[9.905, 8.16, 9.899], [0.775, 1.161, 9.185], [7.84, 9.416, 5.585], [8.157, 5.403, 7.374], [1.144, 0.239, 5.832], [3.814, 4.537, 5.572], [4.884, 10.059, 9.98], [7.146, 8.758, 10.195], [5.002, 1.686, 6.107], [2.759, 5.348, 6.535], [5.724, 2.92, 5.361], [3.371, 0.636, 11.943], [7.136, 0.812, 9.392], [2.019, 10.336, 11.498], [5.708, 7.301, 11.912], [3.202, 6.32, 11.926], [7.448, 3.324, 8.883], [9.648, 6.623, 10.487], [1.737, 1.59, 7.954], [2.182, 8.764, 11.622], [8.158, 5.497, 5.747], [0.932, 2.723, 5.634], [3.029, 6.828, 5.953], [9.377, 5.271, 9.566], [0.18, 2.016, 11.944], [9.995, 9.21, 8.637], [7.667, 8.745, 12.864], [0.293, 8.071, 15.162], [6.322, 9.556, 6.151], [4.019, 7.942, 6.569], [8.679, 4.283, 8.425], [5.078, 5.703, 9.975], [3.968, 9.82, 16.308], [1.177, 5.092, 6.434], [6.14, 9.698, 7.769], [0.122, 8.522, 5.589], [9.429, 8.962, 14.855], [4.744, 5.787, 8.431], [5.435, 4.437, 5.816], [9.903, 0.354, 8.687], [4.745, 6.046, 11.541], [5.652, 0.36, 5.491], [0.051, 3.935, 6.212], [5.263, 4.701, 12.259], [9.838, 3.474, 7.606], [5.249, 2.377, 10.24], [8.956, 8.503, 7.625], [1.74, 0.123, 9.945], [7.931, 9.311, 14.343], [6.314, 2.164, 8.987], [4.578, 7.365, 8.006], [5.369, 8.294, 5.737], [9.338, 4.465, 5.258], [7.178, 7.89, 11.582], [8.583, 6.984, 5.347], [2.973, 9.179, 6.478], [0.33, 2.256, 10.319], [1.333, 9.26, 6.436], [5.412, 1.902, 7.653], [6.332, 0.545, 12.083], [9.041, 8.372, 6.003], [8.277, 6.729, 11.358], [1.845, 1.586, 6.334], [8.923, 0.27, 17.852], [5.596, 4.886, 7.378], [2.193, 3.15, 14.06], [6.363, 9.869, 9.334], [3.397, 1.702, 5.924], [0.742, 0.503, 12.294], [3.217, 5.222, 8.118], [0.969, 8.95, 7.992], [6.674, 5.241, 5.117], [6.264, 7.939, 23.411], [1.114, 8.953, 16.251], [10.22, 6.2, 23.784], [7.853, 2.36, 16.411], [4.765, 8.029, 19.645], [9.024, 2.312, 19.745], [2.162, 9.697, 23.831], [4.967, 9.688, 23.78], [2.481, 4.441, 22.007], [10.261, 4.452, 21.821], [3.656, 9.752, 20.111], [1.986, 3.911, 19.006], [2.163, 6.191, 23.825], [7.737, 0.942, 22.02], [6.263, 0.94, 23.407], [7.409, 9.693, 23.837], [2.472, 5.817, 18.739], [10.268, 0.943, 21.824], [8.452, 7.806, 18.428], [10.213, 2.704, 23.775], [2.487, 0.942, 22.016], [6.701, 9.074, 15.369], [5.018, 7.933, 21.822], [7.739, 7.946, 22.026], [2.344, 9.699, 17.712], [0.845, 1.016, 17.744], [6.16, 9.594, 20.047], [5.01, 4.438, 21.814], [2.157, 2.696, 23.826], [1.214, 7.723, 13.856], [2.039, 2.698, 17.46], [6.168, 6.554, 19.622], [-0.09, 5.398, 17.06], [10.269, 7.958, 21.831], [0.891, 9.431, 19.245], [7.733, 4.448, 22.014], [3.601, 6.19, 22.298], [7.404, 2.693, 23.826], [8.851, 6.196, 22.31], [1.013, 4.445, 23.404], [8.084, 3.247, 18.209], [5.016, 0.935, 21.819], [10.236, 3.373, 17.181], [4.966, 6.184, 23.776], [5.251, 4.443, 19.611], [8.936, 9.688, 20.154], [10.086, 7.977, 19.737], [7.36, 9.597, 18.522], [4.962, 2.691, 23.773], [9.053, 6.283, 20.285], [4.302, 5.312, 17.942], [1.019, 7.946, 23.414], [1.014, 0.945, 23.409], [3.759, 6.17, 20.24], [3.602, 9.692, 22.303], [7.409, 6.189, 23.835], [8.847, 2.697, 22.301], [7.265, 4.456, 19.638], [10.219, 9.704, 23.795], [3.597, 2.692, 22.296], [4.279, 2.72, 20.181], [5.461, 4.383, 15.136], [3.274, 1.06, 18.198], [4.799, 0.853, 19.607], [6.085, 0.587, 18.018], [6.259, 4.44, 23.402], [10.144, 0.684, 19.428], [8.855, 9.696, 22.315], [2.488, 7.944, 22.019], [3.817, 5.222, 15.941], [2.625, 4.686, 14.335], [3.113, 7.9, 18.324], [5.822, 8.349, 17.788], [1.422, 2.369, 15.288], [10.18, 6.652, 15.629], [1.12, 3.034, 12.784], [8.143, 0.46, 14.232], [5.588, 2.011, 16.369], [6.565, 2.644, 13.728], [4.491, 7.072, 15.515], [7.783, 6.16, 19.079], [3.728, 2.547, 13.637], [1.735, 7.222, 12.269], [1.915, 5.26, 16.797], [6.0, 3.116, 18.178], [9.073, 2.121, 12.299], [9.778, 1.375, 16.048], [4.874, 0.88, 11.126], [5.111, 3.661, 13.61], [3.682, 3.163, 16.506], [7.552, 1.485, 12.919], [5.129, 8.533, 16.165], [0.548, 6.545, 18.61], [0.459, 6.362, 11.424], [8.441, 5.247, 17.651]]}, "run_times": ["melt and quench of 2 cells with the learned potential PET-MAD, 64 runs (167 atoms): 2,115 to 6,260 s each on 4 vCPUs (AMD EPYC, Intel Xeon).", "r²SCAN relaxation in VASP, 127 runs (167 atoms): 898 to 16,058 s each on 16 vCPUs (AMD EPYC, Intel Xeon).", "HSE06 single point in VASP, 4 runs (167 atoms): 1,691 to 2,529 s each on 16 vCPUs (AMD EPYC).", "r²SCAN relaxation in VASP, with no result as it passed its time limit: 24,004 s on 16 vCPUs (AMD EPYC)."]}